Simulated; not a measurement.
{"title": "On HfF₄(100), one Hf atom takes 3 dmae in exchange for the surface's halide", "sort": "ligand exchange", "process": "A model of a step in thermal atomic layer etching. Materials and reagents are varied systematically, so this pair needn't be a known or workable etch.", "surface": "HfF₄(100). The reacting atom is one of the top Hf atoms, chosen for its low coordination. It starts with 6 F as neighbours, of which 1 F is terminal.", "notation": "Each energy is that of its equation's right side less the left, so it's negative where energy is released. What isn't in square brackets is a gas. dmae is 2-dimethylaminoethoxide.", "series": [{"series": "On fluorides and fluorinated surfaces, a metal atom takes 3 dmae in exchange for the surface's halide", "what_changes": "the surface", "here": "HfF₄(100)"}, {"series": "On HfF₄(100), one Hf atom takes 3 of an anionic ligand in exchange for the surface's halide", "what_changes": "the ligand", "here": "dmae"}, {"series": "On HfF₄(100), one Hf atom takes one dmae after another", "what_changes": "their number", "here": 3}], "method": {"slab": "The slab was cut from the crystal, at r²SCAN+rVV10's lattice, as a stoichiometric and nonpolar one whose ending the learned potential PET-MAD chose. Both its sides were relaxed in r²SCAN+rVV10 before its lowest atoms were held. For this record DFT relaxed all but the 54 held atoms of the slab's 160 (Hf₃₂F₁₂₈), in a periodic cell of 12.51 by 12.51 Å at 104° (1.52 nm²) that is 32.5 Å high.", "dft": "Plane-wave PAW DFT in our DFT code, with a cutoff of 570 eV (around which the plane waves fade out), the Γ point alone, Gaussian smearing of 0.02 eV and a dipole correction. Each gas is one molecule in a box, at the same cutoff. Structures were converged on r²SCAN+rVV10's own forces, to 0.03 eV/Å unless a doubt says otherwise, by our optimiser, in which a learned potential only chooses the next point. Each energy is then a single point with a search for lower electronic states, magnetic ones included. The values in HSE06-D3(BJ), rev-vdW-DF2, RPBE and ωB97M-V are such single points on r²SCAN+rVV10's structures, and not those methods' own minima or saddles. RPBE has no dispersion term, so can put a state that dispersion binds, as it does a large adsorbed molecule, far too high.", "search": "Each changed surface was searched with the potential PET-MAD-S 1.6, learned from r²SCAN without spin, with D3(BJ) added, in 480 to 768 relaxations from random starts, short hot dynamics, ligands placed anew and hops of anions. Only forms in which every ligand is whole and bonded to the reacting atom, and no other metal atom has moved by over 1.6 Å, were counted. Those counts include a deeper search, from new starts and with more moves of anions, for the surface with 2 dmae on its Hf atom and 2 F fewer, the surface with 3 dmae on its Hf atom and 3 F fewer and the surface without its Hf atom and 4 F. The vacancy was also searched without the limit on moves, which gained 0.1 eV at most. More starts were then made from these states' forms and their relatives' (with other ligands, or more or fewer, on this slab or a like one), and most were first relaxed and ranked with a second learned potential. Such a start led DFT to the given form of [the surface with 2 dmae on its Hf atom and 2 F fewer]. This record's counts and times leave out that ranking, and the starts that weren't kept. Molecules' shapes and spins were searched with the learned potential OrbMol-v2. DFT relaxed the lowest one or few of each, and its own lowest is given. A lower form may exist.", "crystal": "The bulk crystal is HfF₄ in the space group C2/c, relaxed in r²SCAN+rVV10, with a 3×3×4 mesh of k-points."}, "known_errors": ["This sort missed our check against the temperatures at which chlorosilanes and TiCl₄ begin to etch fluoride powders, which tests only an order. Over 17 cases, the energy of an atom's whole removal from one flat face in r²SCAN+rVV10 put 28 of 38 like pairs (74%) in the measured order, where the mark was 75% and chance gives 50%. Those cases rest on seven slabs, and no other ligand or sort of surface was tested.", "A search with twice the effort and another seed led DFT to a form of one of the changed surfaces over 0.1 eV lower in 11 of 46 repeated cases (by up to 1.33 eV). Those repeats were made without any deeper search. On halides, slabs with 1.5 to 2.1 times the atoms changed 12 cases' energies by 0.076 eV on average (2.1% of their mean size), and by at most 0.22. VASP, on the same structures and where it found the same total moments, changed 26 cases' energies by 0.035 eV on average (1.3% of their mean size), and by at most 0.18. A finer k-mesh changed 24 cases' energies by 0.007 eV on average (0.2% of their mean size), and by at most 0.08.", "With two or more ligands on the atom, one search alone can miss a far lower form. ", "Molecules and crystals passed our check of the changes between like cases, against measured or tabulated enthalpies, which include the vibrations that these energies lack. r²SCAN+rVV10's mean errors, with their shares of the enthalpies' mean size, were 0.17 eV (5%) for 19 sublimations of halides, 0.10 eV (9%) for 13 gaseous dimers and adducts, 0.31 eV (33%) for 9 gas reactions that each exchange two to four F for Cl (half of it from InF₃ alone) and 0.33 eV (35%) for 4 reactions that form gaseous acetylacetonates. In the first two groups its values mostly lie above the enthalpies. On r²SCAN+rVV10's structures the four shares were 4, 8, 50 and 52% in HSE06-D3(BJ); 11, 10, 39 and 46% in rev-vdW-DF2; 43, 42, 41 and 53% in RPBE; 4, 5, 35 and 24% in ωB97M-V.", "Energies are electronic ones, extrapolated to no smearing, with no zero-point, thermal or entropy terms and no spin–orbit coupling. They hold for this slab and coverage, and the slab's size wasn't varied for this case.", "These are differences between minima. No barrier was calculated, nor any decomposition of the ligands, and each gas is the one written molecule, though some would condense or form larger ones."], "values": [{"quantity": "energy to take up the last ligand from its acid", "definition": "[the surface with 2 dmae on its Hf atom and 2 F fewer] + Hdmae → [the surface with 3 dmae on its Hf atom and 3 F fewer] + HF", "eV": {"r²SCAN+rVV10": 0.52, "HSE06-D3(BJ)": 0.52, "rev-vdW-DF2": 0.59, "RPBE": 1.56, "ωB97M-V": 0.43}, "agreement": "The 4 methods with dispersion agree on the sign, and span 0.16 eV, or 31% of r²SCAN+rVV10's value. RPBE, without dispersion, has the same sign as r²SCAN+rVV10."}, {"quantity": "energy for the atom to leave with its ligands", "definition": "[the surface with 3 dmae on its Hf atom and 3 F fewer] → [the surface without its Hf atom and 4 F] + HfF(dmae)₃", "eV": {"r²SCAN+rVV10": 4.49, "HSE06-D3(BJ)": 4.06, "rev-vdW-DF2": 3.27, "RPBE": -0.46, "ωB97M-V": 4.64}, "agreement": "The 4 methods with dispersion agree on the sign, and span 1.37 eV, or 31% of r²SCAN+rVV10's value. RPBE, without dispersion, has the opposite sign to r²SCAN+rVV10."}, {"quantity": "energy for the atom to leave as its plain halide", "definition": "[the starting surface] → [the surface without its Hf atom and 4 F] + HfF₄", "eV": {"r²SCAN+rVV10": 3.65, "HSE06-D3(BJ)": 3.23, "rev-vdW-DF2": 2.69, "RPBE": 0.81, "ωB97M-V": 3.69}, "agreement": "The 4 methods with dispersion agree on the sign, and span 1.00 eV, or 27% of r²SCAN+rVV10's value. RPBE, without dispersion, has the same sign as r²SCAN+rVV10."}, {"quantity": "energy of the whole removal from this site", "definition": "[the starting surface] + 3 Hdmae → [the surface without its Hf atom and 4 F] + HfF(dmae)₃ + 3 HF", "eV": {"r²SCAN+rVV10": 3.48, "HSE06-D3(BJ)": 3.24, "rev-vdW-DF2": 2.77, "RPBE": 2.42, "ωB97M-V": 3.38}, "agreement": "The 4 methods with dispersion agree on the sign, and span 0.71 eV, or 20% of r²SCAN+rVV10's value. RPBE, without dispersion, has the same sign as r²SCAN+rVV10."}, {"quantity": "energy of the whole removal from the bulk crystal", "definition": "[one Hf atom's share of the bulk crystal] + 3 Hdmae → HfF(dmae)₃ + 3 HF", "eV": {"r²SCAN+rVV10": 2.56, "HSE06-D3(BJ)": 2.39, "rev-vdW-DF2": 2.05, "RPBE": 2.1, "ωB97M-V": 2.47}, "agreement": "The 4 methods with dispersion agree on the sign, and span 0.51 eV, or 20% of r²SCAN+rVV10's value. RPBE, without dispersion, has the same sign as r²SCAN+rVV10."}], "notes": ["In the search for the surface with 3 dmae on its Hf atom and 3 F fewer, the learned potential met a form 0.60 eV below its own lowest, in which a ligand was no longer bonded to the reacting atom, and which DFT didn't calculate. That form was passed over, so the state may be metastable."], "states": {"about": "All of these are r²SCAN+rVV10's, unless a key names another method. An atom's number is its place in the cell, and a bonded neighbour is any atom within about 1.3 times the sum of the covalent radii. A slab's gap and edges are those of the whole thin slab at its k-points, surface states and underside included, so they aren't the material's own. Where a molecule has no bound empty level, its LUMO is a state of its box. The dipole is the whole cell's, and is positive where its positive end is on top. Numbers differ from state to state. Positions are those of the reacting atom, its ligands and their bonded neighbours, or of the atoms around a vacancy, with the vacuum along +z.", "each": [{"state": "the starting surface", "formula": "Hf₃₂F₁₂₈", "bonded_neighbours_Å": {"Hf30": "F148 1.87, F128 2.01, F134 2.02, F117 2.02, F139 2.04, F109 2.11"}, "bonds_that_tie_it_to_the_surface_Å": {"Hf30": [2.01, 2.02, 2.02, 2.04, 2.11]}, "bader_charges_e": {"Hf30": 2.91}, "gap_eV": {"r²SCAN+rVV10": 6.05, "HSE06-D3(BJ)": 7.61}, "band_edges_from_the_vacuum_eV": {"r²SCAN+rVV10": {"highest_filled": -10.83, "lowest_empty": -4.78}, "HSE06-D3(BJ)": {"highest_filled": -11.99, "lowest_empty": -4.38}}, "dipole_e_Å": 0.0, "positions_Å": "Hf30 4.20 6.51 17.83; F109 5.38 6.00 16.17; F117 4.10 4.52 18.15; F128 5.95 7.34 18.35; F134 3.69 8.34 17.14; F139 2.76 6.08 16.46; F148 3.32 6.80 19.46"}, {"state": "the surface with 2 dmae on its Hf atom and 2 F fewer", "formula": "Hf₃₂C₈H₂₀N₂O₂F₁₂₆", "other_starts_relaxed_by_dft_lie_higher_by_eV": [0.46, 0.49, 0.49, 0.51], "bonded_neighbours_Å": {"Hf30": "O175 1.91, O159 2.29, F128 1.94, F109 2.10, F134 2.11, F117 2.16, F139 2.17"}, "bonds_that_tie_it_to_the_surface_Å": {"Hf30": [2.1, 2.11, 2.16, 2.17]}, "ligands'_bonds_to_metal_atoms_Å": ["dmae: O159–Hf21 2.08, O159–Hf30 2.29, N162–Hf21 2.41", "dmae: O175–Hf30 1.91, N178–Hf24 2.39"], "rise_from_its_starting_place_Å": 0.08, "bader_charges_e": {"Hf30": 2.85, "O159": -1.22, "N162": -1.1, "O175": -1.22, "N178": -1.07, "sum over the ligands": -0.97}, "gap_eV": {"r²SCAN+rVV10": 4.39, "HSE06-D3(BJ)": 5.63}, "dipole_e_Å": 1.8}, {"state": "the surface with 3 dmae on its Hf atom and 3 F fewer", "formula": "Hf₃₂C₁₂H₃₀N₃O₃F₁₂₅", "other_starts_relaxed_by_dft_lie_higher_by_eV": [0.14, 0.34, 0.81], "bonded_neighbours_Å": {"Hf30": "O190 1.91, O158 1.95, O174 2.32, F109 2.11, F133 2.14, F145 2.15, F138 2.21"}, "bonds_that_tie_it_to_the_surface_Å": {"Hf30": [2.11, 2.14, 2.15, 2.21]}, "ligands'_bonds_to_metal_atoms_Å": ["dmae: O158–Hf30 1.95", "dmae: O174–Hf21 2.06, O174–Hf30 2.32, N177–Hf21 2.43", "dmae: O190–Hf30 1.91, N193–Hf24 2.41"], "rise_from_its_starting_place_Å": 0.11, "bader_charges_e": {"Hf30": 2.8, "O158": -1.22, "N161": -1.03, "O174": -1.22, "N177": -1.1, "O190": -1.23, "N193": -1.07, "sum over the ligands": -1.61}, "gap_eV": {"r²SCAN+rVV10": 2.27, "HSE06-D3(BJ)": 3.41}, "band_edges_from_the_vacuum_eV": {"r²SCAN+rVV10": {"highest_filled": -4.86, "lowest_empty": -2.58}, "HSE06-D3(BJ)": {"highest_filled": -5.54, "lowest_empty": -2.13}}, "dipole_e_Å": 1.82, "positions_Å": "Hf21 7.65 8.65 17.91; Hf24 2.97 2.65 17.89; Hf30 4.32 6.56 17.95; F109 5.48 5.95 16.29; F133 3.63 8.34 16.98; F138 2.87 6.06 16.34; F145 3.80 4.47 18.01; O158 5.66 5.81 19.15; C159 6.43 4.64 19.27; C160 7.30 4.62 20.52; N161 6.52 4.42 21.74; C162 6.27 3.00 21.96; C163 7.20 4.97 22.89; H164 7.11 4.56 18.41; H165 5.78 3.76 19.27; H166 7.83 5.57 20.58; H167 8.07 3.84 20.39; H168 5.85 2.54 21.06; H169 5.58 2.87 22.79; H170 7.20 2.45 22.19; H171 7.35 6.05 22.75; H172 6.60 4.83 23.79; H173 8.19 4.51 23.07; O174 5.70 8.34 18.50; C175 5.35 8.67 19.87; C176 6.51 8.34 20.76; N177 7.70 9.09 20.30; C178 7.58 10.50 20.73; C179 8.93 8.55 20.93; H180 5.06 9.73 19.91; H181 4.47 8.10 20.18; H182 6.29 8.58 21.81; H183 6.71 7.27 20.67; H184 6.77 11.01 20.23; H185 8.51 11.03 20.51; H186 7.40 10.53 21.82; H187 9.80 9.08 20.53; H188 9.03 7.49 20.70; H189 8.89 8.70 22.01; O190 2.87 6.71 19.18; C191 1.74 6.29 19.88; C192 1.22 4.92 19.47; N193 2.02 3.70 19.85; C194 3.14 4.00 20.78; C195 1.12 2.76 20.57; H196 1.94 6.32 20.96; H197 0.92 7.00 19.70; H198 0.22 4.82 19.90; H199 1.08 4.92 18.38; H200 3.84 4.71 20.36; H201 3.65 3.06 20.99; H202 2.75 4.40 21.72; H203 1.62 1.80 20.68; H204 0.19 2.63 20.02; H205 0.89 3.17 21.55"}, {"state": "Hdmae", "formula": "C₄H₁₁NO", "bonded_neighbours_Å": {"H1": "O2 0.97"}, "bader_charges_e": {"H1": 0.57, "O2": -1.14, "N5": -1.05}}, {"state": "HF", "formula": "HF", "bonded_neighbours_Å": {"H1": "F2 0.92"}, "bader_charges_e": {"H1": 0.72, "F2": -0.72}}, {"state": "the surface without its Hf atom and 4 F", "formula": "Hf₃₁F₁₂₄", "other_starts_relaxed_by_dft_lie_higher_by_eV": [0.05, 0.13, 0.31], "bonded_neighbours_Å": {"F136": "Hf30 1.91", "F115": "Hf24 1.88", "Hf21": "F126 1.88, F138 1.89, F108 2.01, F109 2.11, F125 2.13, F112 2.14", "Hf24": "F115 1.88, F140 1.89, F141 2.03, F116 2.07, F121 2.11, F130 2.13", "Hf29": "F143 1.86, F129 2.03, F123 2.05, F128 2.06, F127 2.06, F137 2.08", "Hf22": "F52 2.02, F50 2.03, F112 2.04, F53 2.04, F45 2.08, F118 2.08, F111 2.09", "F126": "Hf21 1.88", "Hf25": "F139 1.88, F131 1.91, F122 2.13, F141 2.14, F117 2.15, F114 2.16, F108 2.20"}, "gap_eV": {"r²SCAN+rVV10": 5.8, "HSE06-D3(BJ)": 7.39}, "dipole_e_Å": -0.1, "positions_Å": "Hf21 -1.84 -3.47 17.81; Hf22 -2.16 -6.42 15.01; Hf24 2.93 2.53 17.92; Hf25 -0.41 0.39 17.89; Hf29 2.57 10.26 16.90; F115 2.97 4.06 19.01; F126 -1.27 -4.56 19.22; F136 2.88 6.15 16.21"}, {"state": "HfF(dmae)₃", "formula": "HfC₁₂H₃₀N₃O₃F", "other_starts_relaxed_by_dft_lie_higher_by_eV": [0.12], "bonded_neighbours_Å": {"Hf1": "F2 1.98, O19 2.00, O3 2.00, O35 2.00, N6 2.55, N22 2.55, N38 2.55"}, "bader_charges_e": {"Hf1": 2.68, "F2": -0.77, "O3": -1.23, "N6": -1.07, "O19": -1.23, "N22": -1.07, "O35": -1.23, "N38": -1.07}, "homo_lumo_gap_eV": {"r²SCAN+rVV10": 5.47, "HSE06-D3(BJ)": 5.97}, "positions_Å": "Hf1 10.33 10.31 9.62; F2 10.87 11.14 11.33; O3 11.69 9.90 8.21; C4 12.34 10.77 7.34; C5 11.79 12.19 7.52; N6 11.58 12.43 8.95; C7 12.85 12.53 9.67; C8 10.81 13.65 9.16; H9 12.20 10.47 6.29; H10 13.43 10.76 7.52; H11 10.82 12.26 7.04; H12 12.46 12.94 7.08; H13 13.42 11.61 9.55; H14 12.65 12.67 10.73; H15 13.45 13.37 9.29; H16 11.35 14.54 8.80; H17 9.86 13.57 8.64; H18 10.62 13.78 10.23; O19 9.44 8.51 9.61; C20 10.00 7.25 9.81; C21 11.51 7.38 9.95; N22 11.81 8.57 10.76; C23 11.41 8.38 12.15; C24 13.24 8.89 10.70; H25 9.56 6.78 10.71; H26 9.77 6.58 8.97; H27 11.95 6.47 10.39; H28 11.95 7.55 8.97; H29 10.34 8.18 12.21; H30 11.62 9.29 12.71; H31 11.95 7.54 12.60; H32 13.42 9.80 11.26; H33 13.52 9.04 9.66; H34 13.85 8.08 11.13; O35 9.02 11.23 8.41; C36 7.64 11.36 8.55; C37 7.17 10.57 9.77; N38 8.14 10.75 10.86; C39 8.11 12.12 11.38; C40 7.88 9.81 11.95; H41 7.11 10.99 7.66; H42 7.36 12.42 8.65; H43 7.16 9.51 9.53; H44 6.16 10.88 10.09; H45 7.11 12.36 11.79; H46 8.34 12.83 10.58; H47 8.86 12.23 12.15; H48 6.90 9.99 12.41; H49 7.92 8.80 11.56; H50 8.65 9.94 12.71"}, {"state": "HfF₄", "formula": "HfF₄", "bonded_neighbours_Å": {"Hf1": "F5 1.89, F2 1.89, F4 1.89, F3 1.89"}, "bader_charges_e": {"Hf1": 2.78, "F5": -0.69}}]}, "run_times": ["r²SCAN+rVV10 relaxation in our DFT code, with the learned potential PET-MAD choosing the steps, 18 runs (155 to 205 atoms): 59 to 536 s each on 16 vCPUs (AMD EPYC, AMD EPYC 9755, Intel Xeon).", "r²SCAN+rVV10 single point in our DFT code, with a search for lower electronic states, 18 runs (155 to 205 atoms): 144 to 1,111 s each on 16 vCPUs (AMD EPYC, AMD EPYC 9755, Intel Xeon).", "search for low forms with the learned potential PET-MAD and D3(BJ), 7 runs (155 to 205 atoms): 2,435 to 8,857 s each on 16 vCPUs (AMD EPYC, Intel Xeon).", "search for low forms with the learned potential PET-MAD and D3(BJ), 3 runs (155 to 160 atoms): 2,916 to 3,122 s each on 32 vCPUs (AMD EPYC).", "rev-vdW-DF2 single point in our DFT code, with a search for lower electronic states, 5 runs (155 to 205 atoms): 68 to 234 s each on 16 vCPUs (AMD EPYC, AMD EPYC 9755).", "RPBE single point in our DFT code, with a search for lower electronic states, 5 runs (155 to 205 atoms): 55 to 199 s each on 16 vCPUs (AMD EPYC, AMD EPYC 9755, Intel Xeon).", "HSE06-D3(BJ) single point in our DFT code, with a search for lower electronic states, 2 runs (155 to 160 atoms): 26 to 29 s each on one H200.", "ωB97M-V single point in our DFT code, with a search for lower electronic states, 2 runs (155 to 160 atoms): 72 to 75 s each on one H200.", "HSE06-D3(BJ) single point in our DFT code, with a search for lower electronic states, 3 runs (155 to 205 atoms): 26 to 30 s each on one H100.", "ωB97M-V single point in our DFT code, with a search for lower electronic states, 3 runs (155 to 205 atoms): 75 to 91 s each on one H100.", "search for a molecule's low forms with the learned potential OrbMol-v2, 4 runs (2 to 50 atoms): 16 to 185 s each on 8 vCPUs (AMD EPYC, Intel Xeon).", "r²SCAN+rVV10 relaxation of a molecule in our DFT code, with the learned potential OrbMol-v2 choosing the steps, 5 runs (2 to 50 atoms): 12 to 151 s each on 16 vCPUs (AMD EPYC, Intel Xeon).", "r²SCAN+rVV10 single point of a molecule in our DFT code, with a search for lower electronic states, 3 runs (2 to 17 atoms): 32 to 57 s each on 8 vCPUs (AMD EPYC).", "rev-vdW-DF2 single point of a molecule in our DFT code, with a search for lower electronic states, 3 runs (2 to 17 atoms): 18 to 31 s each on 8 vCPUs (AMD EPYC).", "RPBE single point of a molecule in our DFT code, with a search for lower electronic states, 3 runs (2 to 17 atoms): 9 to 18 s each on 8 vCPUs (AMD EPYC).", "HSE06-D3(BJ) single point of a molecule in our DFT code, with a search for lower electronic states, 2 runs (5 to 17 atoms): 11 to 17 s each on one H200.", "ωB97M-V single point of a molecule in our DFT code, with a search for lower electronic states (17 atoms): 19 s on one H200.", "HSE06-D3(BJ) single point of a molecule in our DFT code, with a search for lower electronic states (2 atoms): 19 s on 8 vCPUs (AMD EPYC).", "ωB97M-V single point of a molecule in our DFT code, with a search for lower electronic states (2 atoms): 66 s on 8 vCPUs (AMD EPYC).", "r²SCAN+rVV10 single point of a molecule in our DFT code, with a search for lower electronic states, 2 runs (50 atoms): 166 to 371 s each on 16 vCPUs (AMD EPYC, Intel Xeon).", "rev-vdW-DF2 single point of a molecule in our DFT code, with a search for lower electronic states (50 atoms): 68 s on 16 vCPUs (AMD EPYC).", "RPBE single point of a molecule in our DFT code, with a search for lower electronic states (50 atoms): 41 s on 16 vCPUs (AMD EPYC).", "HSE06-D3(BJ) single point of a molecule in our DFT code, with a search for lower electronic states (50 atoms): 234 s on 16 vCPUs (Intel Xeon 6975P-C).", "a run of our DFT code that needed more memory (50 atoms): 298 s on 16 vCPUs (Intel Xeon 6975P-C).", "ωB97M-V single point of a molecule in our DFT code, with a search for lower electronic states, 2 runs (5 to 50 atoms): 17 to 41 s each on one H100.", "r²SCAN+rVV10 single point of the bulk crystal in our DFT code, with a search for lower electronic states (30 atoms): 32 s on 16 vCPUs (AMD EPYC).", "rev-vdW-DF2 single point of the bulk crystal in our DFT code, with a search for lower electronic states (30 atoms): 13 s on 16 vCPUs (AMD EPYC).", "RPBE single point of the bulk crystal in our DFT code, with a search for lower electronic states (30 atoms): 12 s on 16 vCPUs (AMD EPYC).", "HSE06-D3(BJ) single point of the bulk crystal in our DFT code, with a search for lower electronic states (30 atoms): 26 s on one H200.", "ωB97M-V single point of the bulk crystal in our DFT code, with a search for lower electronic states (30 atoms): 43 s on one H200."]}